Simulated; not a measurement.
{"formula": "Ta5Ir4Au", "space_group": "P4/mmm", "property": "optical response and colour of a metal", "method": {"name": "r²SCAN", "program": "dft", "known_error": "In our tests on 21 metals, its reflectance near 633 nm missed the measured one by 4 percentage points in the median, but by 19 to 28 in copper, TiN and AuAl₂, and in an earlier test by 38 in VN."}, "notes": ["The spectrum is that of independent particles, without local fields or spin–orbit coupling. The free electrons' damping isn't calculated, but taken as 0.1 eV. The transitions between bands are smeared by 0.1 eV, and their lifetimes, which would smooth peaks and dips, are left out.", "A reflectance is a flat surface's at normal incidence, and the colour is that of its mirror reflection in daylight. They and ε are means over polarisations. The film is free-standing and has that mean ε, and the sunlight is AM1.5G. The sphere is far smaller than the wavelength, and a value for a range is a mean over photon energy. The dip is the lowest clear local minimum from 390 to 750 nm, and its place is only rough.", "The lowest plasmon is taken as the first energy at which ε₁ rises through zero with an ε₂ under 2, or under 5 if that zero is sharp. The strongest peak of energy loss can lie far higher. Over 8 eV ε₁ often grazes zero, so the plasmon can be many eV wide, and another zero could have counted. Its energy hasn't been tested against measurement."], "values": {"unscreened_plasma_energy_of_free_electrons_eV": 6.39, "least_unscreened_plasma_energy_over_polarisations_eV": 5.18, "polarisation_of_plasmon_and_onset": "across c", "lowest_plasmon_eV": 14.74, "interband_onset_eV": null, "reflectance_percent": {"450 nm": 54, "550 nm": 50, "633 nm": 42, "650 nm": 41}, "permittivity_at_633_nm": {"ε1": 8.5, "ε2": 14}, "dip_in_reflectance": {"wavelength_nm": 680, "reflectance_percent": 40}, "interband_ε2": {"0.5 eV": 77, "0.75 eV": 32, "1 eV": 23, "1.25 eV": 16, "1.5 eV": 11, "2 eV": 14, "3 eV": 20, "5 eV": 13}, "colour_CIELAB": {"L*": 75, "a*": -4, "b*": -5, "C*": 6}, "sunlight_absorbed_by_an_opaque_piece_percent": 39, "daylight_through_a_10_nm_film_percent": 22, "width_of_hyperbolic_range_eV": 0.0, "absorption_of_a_small_sphere_in_water_um2_per_um3": {"400 to 700 nm": 11, "700 to 1350 nm": 7.4}, "mean_interband_ε2_from_800_to_2500_nm": 27}, "structure": {"cell": {"a": 2.863, "c": 19.676}, "sites": [["Ta", "1a", 0, 0, 0], ["Ta", "2g", 0, 0, 0.196], ["Ta", "2g", 0, 0, 0.391], ["Ir", "2h", 0.5, 0.5, 0.0974], ["Ir", "2h", 0.5, 0.5, 0.2945], ["Au", "1d", 0.5, 0.5, 0.5]], "relaxed_in": "r²SCAN", "starting_structure": "a calculated one from the Alexandria database"}, "ground_state": {"method": "r²SCAN", "program": "dft", "energy_above_hull_meV_per_atom": 34, "magnetic_order": "none"}, "notes_on_the_results": {"notes": ["The free electrons' plasma energy is 6.39 eV (6.9 across c and 5.2 along c). The plasmon is given for light polarised across c, where the crystal conducts best. That polarisation's ε₁ first rises through zero at 1.72 eV, but with an ε₂ of 12 that is too damped to count as a plasmon. The lowest zero that is sharp, or has little loss, is the plasmon at 14.74 eV.", "Up to 8 eV, the mean ε₂ of the transitions between bands has a local peak of 23 at 2.6 eV. For light polarised across c, the ε₂ of the transitions between bands is already over 1 at 0.3 eV, the lowest energy that is looked at, so no onset is given. A clear window, in which it stays under 1 just above the plasmon, is looked for only where the plasmon lies under 5 eV.", "Between 0.5 and 5 eV, a small sphere of it in water absorbs with its most prominent peak at 1.64 eV, where its cross-section for each volume is 15 μm² per μm³ and ε is −0.37 + 9.6i for the polarisation that absorbs most. By 5 eV that cross-section has risen further, to 39. The sphere's plasmon needs ε₁ near −3.5 and a small ε₂.", "From 2.80 eV to 5.34 eV, ε₁ is negative for one polarisation and positive for another, and that is the widest of several such stretches. But to count as hyperbolic it has to be larger in size than ε₂ in both, and no such range is 0.05 eV wide. Within that stretch it comes nearest at 4.96 eV, where ε is −3.3 + 13i across c and 4.0 + 15i along c."]}, "run_times": {"this_property": ["r²SCAN single point with independent-particle optics (10 atoms, 484 k-points, 242-point k-mesh for the optics, 174 bands, k·p interpolation between the k-points): 1.9 min on 4 vCPUs (AMD EPYC)."]}}